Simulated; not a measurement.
{"property": "formation energy and charge levels of a defect in a 2D semiconductor or insulator", "host": "monolayer h-BN (honeycomb)", "formula": "BN", "defect": "an adatom of Sr", "symbol": "Sr_ad", "series": ["Adatoms on monolayer h-BN, with what is put in changing", "Monolayers with Sr as an adatom, with the host changing"], "method": "Plane-wave PAW DFT in our DFT code, on a free-standing monolayer that repeats only in its plane, with no symmetry and no vibrations. r²SCAN+rVV10 made 70 rough relaxations in a cell of 50 sites at one k-point, from different sites, remade bonds, random moves and net spins, and from the lowest neutral shapes among 120 relaxations in a learned potential. The search had no starts from the learned potential PET-MAD. In 3,051 other cases its starts gave a neutral form over 0.1 eV (4% of a typical gap) below the other first starts' in 1.0%, and such a form of another defect in 2.4%. That test covered only neutral states. r²SCAN+rVV10 relaxed the lowest few at each charge in the main cell of 162 sites at Γ, and HSE06, which has no dispersion here, relaxed the lowest few of those, and each charge's shape at the next. r²SCAN+rVV10 also tried HSE06's lowest. rev-vdW-DF2 relaxed only r²SCAN+rVV10's lowest, or failing that HSE06's. Each of these three functionals has its own lattice, which is held. Forces were brought under 0.025 eV/Å. The charges from −2 to +2 were tried. The screened hybrid is a single point on HSE06's structure. It is r²SCAN with a share of exact exchange that follows the sheet's calculated screening, from 18% at short range to 100% at long range. Spin–orbit coupling is only in the values that name it, which are single points with any moment along the normal. Each listed charge's lowest state in the main cell was tested by our DFT code's search for lower electronic states. A charged cell is corrected to a lone defect by our own form of the dielectric-slab correction (after Komsa and others, Phys. Rev. X 4, 031044), with r²SCAN+rVV10's static polarisabilities and the far atoms' potentials.", "lab_check_and_known_error": "This kind missed its lab check for levels, sites and ionisation energies, and passed it for the type of doping. The levels were measured by tunnelling in Mo and W dichalcogenides on substrates, while these sheets are free, and are themselves uncertain by 0.1 to 0.35 eV. With spin–orbit shifts added, HSE06's one-electron levels missed 21 measured depths by 0.30 eV on average (14% of the gap, against a mark of 10%), mostly by being shallower, and ordered 87% of clearly different pairs rightly. Its charge transition levels missed 12 by 0.29 eV (15%), the screened hybrid's by 0.27 (14%), and both ordered only 55% rightly. HSE06 had the measured type of doping in 24 of 26 cases, and the site, shape or spin in 10 of 14, some of them measured on thicker crystals, and two hosts' ionisation energies missed by 3% on average. Before doubtful measurements were set aside those were 25 of 29, 10 of 15 and, for three hosts, 6%. No formation energy was checked against a measurement. In r²SCAN+rVV10, and mostly in Mo and W dichalcogenides, a cell about twice as large moved formation energies and levels by 0.02 eV on average (under 1% of the mean energy or gap), though a shallow carrier's can move by 0.2. In that functional VASP repeated 49 formation energies to 0.02 eV on average (0.7% of their mean size), and 99 levels to under 0.01 eV (0.3% of the gap). In 59 cases from across this kind, a search with three times the starts found an HSE06 state that was over 0.1 eV lower (4% of a typical gap) at 10 of 195 charges, by up to 0.85 eV, though at none in a Mo or W dichalcogenide.", "definitions": "A defect counts as named while its guests stay near their sites and no other atom leaves its own by most of a bond. Other defects of the same atoms, such as swaps, weren't searched in full. Charge transition levels are thermodynamic, between the lowest shapes and spins found at each charge, and include the weakly screened energy of charging a sheet in vacuum. Of the band gaps, only the screened hybrid's and G₀W₀'s have that energy too, so a level just beyond another method's edge (a negative depth) can be inside a free sheet's gap. The screened hybrid's depths can be a few tenths of an eV too large, as its gap is mostly wider than G₀W₀'s and lacks spin–orbit coupling. A substrate or a dielectric would narrow the gap, and make donors and acceptors shallower. A carrier spreads over the cell if its mean weight on the outer half of the atoms is over 60% of that on all. A charge that is only such a carrier isn't counted, and a method that doesn't hold a charge has no value for its levels. A defect that is positive at mid-gap acts as a donor, and one that is negative as an acceptor, while a neutral one may still be a deep trap. There two charges are given where a level lies within 0.1 eV, and a neutral defect's spread carrier counts as given up. The screening length is 2π times the in-plane polarisability. One-electron levels are Kohn–Sham eigenvalues above that method's valence band, aligned by the far atoms with no charge correction. They're among the ten bands on either side of the last filled one, less those that spread over the cell. Without spin or spin–orbit coupling each holds two electrons. HSE06's solid reservoirs have r²SCAN+rVV10's cells, which are scaled to its own minimum unless they hold layers, chains or molecules. In a limit that is rich in one of the host's elements, the monolayer sets the other's, and no further compound is considered. A method in which the monolayer is unstable against its elements has no such limits. Heights count from the bent sheet, and nearest atoms are in Å from the defect's middle, with z along the normal. Moments are Hirshfeld's. A small v is a vacancy.", "notes": ["The bottom of this sheet's conduction band is a weakly bound state near the vacuum level, so depths from it are less sure.", "Sr_ad(0) is counted, in r²SCAN+rVV10 and the runs that start from it, with another shape. There: One Sr lies 3.43 Å from the sheet's middle plane, in line with a site of N along the normal, with 1 N at 3.41 Å and 3 B at 3.71 and 3.74 (×2) Å.", "At the charge -1 an atom drifted away from the sheet in at least one method, so the levels and the stable charges leave it out.", "At the charge -2, HSE06 didn't hold a further electron at the defect."], "host_values": {"lattice_constants_Å": {"HSE06": [2.495], "r²SCAN+rVV10": [2.499], "rev-vdW-DF2": [2.509]}, "bonds_in_HSE06_Å": {"B–N": [1.44]}, "band_gap_eV": {"HSE06": 5.67, "screened hybrid": 7.72, "r²SCAN+rVV10": 5.21, "rev-vdW-DF2": 4.36, "r²SCAN+rVV10 with spin–orbit coupling": 5.21, "G₀W₀ from r²SCAN, on HSE06's structure": 7.34}, "valence_band_from_the_vacuum_eV": {"HSE06": -6.57, "screened hybrid": -7.85, "r²SCAN+rVV10": -6.04, "rev-vdW-DF2": -5.97, "r²SCAN+rVV10 with spin–orbit coupling": -6.04}, "static_screening_length_in_r²SCAN+rVV10_Å": 8.6, "formation_energy_eV_per_formula_unit": {"HSE06": -2.67, "r²SCAN+rVV10": -2.69, "rev-vdW-DF2": -2.55}}, "formation_energy_when_neutral_eV": {"caution": "Some of these results are doubtful; see the notes after them.", "from fcc Sr": {"HSE06": 1.53, "r²SCAN+rVV10": 1.71, "rev-vdW-DF2": 1.36}, "notes_on_the_results": {"caution": ["At the charge 0, r²SCAN+rVV10 has another shape or spin than HSE06, and rev-vdW-DF2 starts from that."]}}, "energy_released_as_the_free_neutral_atom_joins_the_sheet_eV": {"HSE06": 0.03, "r²SCAN+rVV10": 0.22, "rev-vdW-DF2": 0.22}, "charge_with_the_Fermi_level_at_mid_gap": {"HSE06": "0", "screened hybrid": "+1 or 0", "r²SCAN+rVV10": "0", "rev-vdW-DF2": "0"}, "charges_stable_within_the_gap": {"HSE06": [1, 0], "screened hybrid": [2, 1, 0]}, "charge_transition_levels": [{"transition": "(+2/+1)", "from_the_vacuum_eV": {"HSE06": -6.76, "screened hybrid": -6.84, "r²SCAN+rVV10": -6.73, "rev-vdW-DF2": -6.99, "r²SCAN+rVV10 with spin–orbit coupling": -6.73}, "above_the_valence_band_eV": {"HSE06": -0.19, "screened hybrid": 1.0, "r²SCAN+rVV10": -0.69, "rev-vdW-DF2": -1.02, "r²SCAN+rVV10 with spin–orbit coupling": -0.69}, "below_the_conduction_band_eV": {"HSE06": 5.86, "screened hybrid": 6.72, "r²SCAN+rVV10": 5.89, "rev-vdW-DF2": 5.38, "r²SCAN+rVV10 with spin–orbit coupling": 5.89}}, {"transition": "(+1/0)", "caution": "Some of these results are doubtful; see the notes after them.", "from_the_vacuum_eV": {"HSE06": -4.12, "screened hybrid": -3.96, "r²SCAN+rVV10": -3.76, "rev-vdW-DF2": -4.21, "r²SCAN+rVV10 with spin–orbit coupling": -3.76}, "above_the_valence_band_eV": {"HSE06": 2.45, "screened hybrid": 3.89, "r²SCAN+rVV10": 2.28, "rev-vdW-DF2": 1.76, "r²SCAN+rVV10 with spin–orbit coupling": 2.29}, "below_the_conduction_band_eV": {"HSE06": 3.22, "screened hybrid": 3.83, "r²SCAN+rVV10": 2.92, "rev-vdW-DF2": 2.6, "r²SCAN+rVV10 with spin–orbit coupling": 2.92}, "notes_on_the_results": {"caution": ["At the charge 0, r²SCAN+rVV10 has another shape or spin than HSE06, and rev-vdW-DF2 starts from that."]}}], "agreement_of_the_methods": "HSE06, r²SCAN+rVV10 and rev-vdW-DF2 agree on the sign of the formation energy from the elements, and span 0.35 eV, or 20% of the largest. HSE06, screened hybrid, r²SCAN+rVV10 and rev-vdW-DF2 agree on its charge at mid-gap, though a level lies close to there. From the vacuum, the 4 functionals' (+2/+1) levels span 0.26 eV, or 5% of HSE06's gap. From the vacuum, the 4 functionals' (+1/0) levels span 0.45 eV, or 8% of HSE06's gap.", "states": [{"charge": 2, "method": "HSE06", "net_spin_μB": 0, "structure": "One Sr lies 2.32 Å from the sheet's middle plane, in a hollow, with 3 N at 2.65 Å and 3 B at 2.79 Å. The sheet bends by 0.2 Å across the cell.", "Bader_charges_e": ["Sr +1.72"], "one_electron_levels_in_the_gap_eV": {"HSE06": ["1.92: empty, 77% on Sr, 13% on N, 10% on B", "2.73 (×2): empty, 65% on Sr, 20% on B, 15% on N", "3.21: empty, 85% on Sr, 8% on N, 7% on B", "3.51 (×2): empty, 85% on Sr, 9% on N, 7% on B", "4.79 (×2): empty, 35% on B, 35% on Sr, 30% on N", "5.21 (×2): empty, 56% on B, 28% on N, 17% on Sr"], "r²SCAN+rVV10 with spin–orbit coupling": ["1.67 (×2): empty", "2.06 (×2): empty", "2.10 (×2): empty", "2.93 (×2): empty", "3.14 (×4): empty", "4.21 (×4): empty", "4.54 (×4): empty"]}, "charge_correction_eV": 4.06, "nearest_atoms": ["Sr 0.00 0.00 2.54", "N 0.00 -1.44 0.31", "N -1.24 0.72 0.31", "N 1.25 0.72 0.31", "B -1.27 -0.74 0.17", "B 0.00 1.47 0.17", "B 1.28 -0.74 0.17"]}, {"charge": 1, "method": "HSE06", "net_spin_μB": 1, "structure": "One Sr lies 2.62 Å from the sheet's middle plane, in a hollow, with 3 N at 2.94 Å and 3 B at 3.03 Å.", "largest_moments_μB": ["Sr 0.85"], "Bader_charges_e": ["Sr +0.97"], "one_electron_levels_in_the_gap_eV": {"HSE06": ["2.08: up, filled, 82% on Sr, 10% on N, 8% on B", "4.17 (×2): up, empty, 64% on Sr, 22% on B, 14% on N", "4.46 (×3): up, empty, 79% on Sr, 10% on B, 10% on N", "5.30 (×2): up, empty, 43% on Sr, 31% on B, 26% on N", "3.40: down, empty, 73% on Sr, 14% on N, 12% on B", "4.50 (×2): down, empty, 50% on Sr, 32% on B, 18% on N", "4.96: down, empty, 68% on Sr, 19% on B, 13% on N", "5.23 (×2): down, empty, 73% on Sr, 14% on B, 13% on N", "5.56 (×2): down, empty, 36% on Sr, 33% on B, 31% on N"], "r²SCAN+rVV10 with spin–orbit coupling": ["1.68: filled", "3.07: empty", "3.32 (×2): empty", "3.68: empty", "3.72: empty", "3.76: empty", "3.82 (×2): empty", "4.27: empty", "4.55 (×2): empty", "4.60 (×2): empty", "4.91 (×2): empty", "5.07 (×3): empty", "5.11 (×2): empty"]}, "charge_correction_eV": 0.99, "nearest_atoms": ["Sr 0.00 0.00 2.65", "N -1.24 0.72 0.08", "N 1.24 0.72 0.08", "N 0.00 -1.44 0.08", "B 0.00 1.46 0.00", "B -1.26 -0.73 0.00", "B 1.26 -0.73 0.00"], "next_states_found": [{"higher_by_eV": {"HSE06": 0.07}, "net_spin_μB": 1, "structure": "One Sr lies 2.64 Å from the sheet's middle plane, in line with a site of B along the normal, with 1 B at 2.73 Å and 3 N at 2.97 Å."}]}, {"charge": 0, "method": "HSE06", "net_spin_μB": 0, "structure": "One Sr lies 4.37 Å from the sheet's middle plane, with 2 B at 4.43 and 4.70 Å and 1 N at 4.45 Å. No covalent bond's length joins the Sr to the sheet.", "Bader_charges_e": ["Sr +0.08"], "one_electron_levels_in_the_gap_eV": {"HSE06": ["2.94: filled, 89% on Sr, 6% on N, 5% on B", "5.35 (×2): empty, 67% on Sr, 17% on N, 16% on B", "5.44: empty, 63% on Sr, 19% on N, 18% on B"], "r²SCAN+rVV10 with spin–orbit coupling": ["2.90 (×2): filled", "4.87 (×2): empty", "4.90 (×2): empty", "5.05 (×4): empty", "5.15 (×4): empty", "5.19 (×2): empty"]}, "nearest_atoms": ["Sr 0.00 0.00 4.33", "B 0.75 0.03 -0.04", "N -0.50 -0.69 -0.04", "N 0.75 1.47 -0.04", "B -1.74 0.03 -0.03"]}], "run_times": ["r²SCAN+rVV10 single point in our DFT code (50 atoms): 9 s on 4 vCPUs (AMD EPYC).", "r²SCAN+rVV10 rough relaxations of the search, up to eight in turn, in our DFT code, 16 runs (51 atoms): 38 to 4,334 s each on 4 vCPUs (AMD EPYC 9755).", "relaxations with a learned potential, and not DFT (51 atoms): 4 s on one shared H100.", "r²SCAN+rVV10 single point in our DFT code, 6 runs (162 to 163 atoms): 28 to 775 s each on 16 vCPUs (AMD EPYC, AMD EPYC 9755).", "r²SCAN+rVV10 relaxation in our DFT code, 8 runs (163 atoms): 165 to 6,736 s each on 16 vCPUs (AMD EPYC 9755).", "HSE06 single point in our DFT code (162 atoms): 16 s on one H200.", "HSE06 relaxation in our DFT code, 11 runs (163 atoms): 14 to 186 s each on one H100.", "HSE06 search for a lower electronic state in our DFT code, 5 runs (163 atoms): 31 to 144 s each on one H100.", "r²SCAN+rVV10 search for a lower electronic state in our DFT code, 5 runs (163 atoms): 272 to 5,937 s each on 16 vCPUs (AMD EPYC 9755).", "screened hybrid single point in our DFT code (162 atoms): 33 s on one H200.", "screened hybrid single point with a search for a lower electronic state in our DFT code, 4 runs (163 atoms): 36 to 500 s each on one H100.", "rev-vdW-DF2 single point in our DFT code (162 atoms): 27 s on 16 vCPUs (AMD EPYC).", "rev-vdW-DF2 relaxation with a search for a lower electronic state in our DFT code, 4 runs (163 atoms): 184 to 1,255 s each on 16 vCPUs (AMD EPYC 9755, Intel Xeon 6975P-C).", "r²SCAN+rVV10 spin–orbit single point in our DFT code (162 atoms): 14 s on one H200.", "r²SCAN+rVV10 spin–orbit single point with a search for a lower electronic state in our DFT code, 4 runs (163 atoms): 12 to 216 s each on one H100."]}